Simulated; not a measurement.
{"formula": "NiSc2SnO6", "space_group": "R3", "property": "band gap", "method": {"name": "HSE06, without phonons or spin–orbit coupling, but for the values that name the coupling", "program": "dft", "known_error": "In our tests on 44 magnetic insulators of 3d metals, HSE06 missed the measured gap, mostly an edge of absorption, by 0.7 eV on average, and was usually too wide."}, "notes": ["Whether the gap is direct is judged in the zone of the magnetic cell, which is twice as large as the crystal's primitive cell and folds its bands.", "Excitations within a partly filled d shell can absorb light far below this gap.", "That is with the moments along c, and is only an estimate, since a magnet's band edges may be other states in the two methods.", "The remaining notes are on the crystal's structure and ground state.", "r²SCAN+U can choose the wrong magnetic order, or give one to a crystal that really has none."], "values": {"band_gap_eV": 4.82, "gap_type": "indirect", "least_direct_gap_eV": 4.86, "band_gap_with_spin_orbit_eV": 4.81, "sizes_of_the_largest_moments_within_atomic_spheres_μB": {"Ni": 1.72}}, "structure": {"cell": {"a": 5.283, "c": 14.205}, "sites": [["Ni", "3a", 0, 0, 0], ["Sc", "3a", 0, 0, 0.2093], ["Sc", "3a", 0, 0, 0.7071], ["Sn", "3a", 0, 0, 0.4995], ["O", "9b", 0.0036, 0.7041, 0.6002], ["O", "9b", 0.0086, 0.3076, 0.1015]], "relaxed_in": "r²SCAN+U (U = 2.4 eV on Ni)", "starting_structure": "a calculated one from the Alexandria database"}, "ground_state": {"method": "r²SCAN+U", "program": "dft", "energy_above_hull_meV_per_atom": 59, "band_gap_eV": 3.87, "band_gap_with_spin_orbit_eV": 3.87, "magnetic_order": "antiferromagnetic"}, "notes_on_the_results": {"notes": ["The gap with spin–orbit coupling is HSE06's, less the 0.01 eV that the coupling takes from the gap in r²SCAN+U on this structure."]}, "run_times": {"this_property": ["HSE06 single point with band energies (20 atoms, 32 k-points, bands at 2 k-points, spin-polarised): 78 s on 16 vCPUs (AMD EPYC)."]}}